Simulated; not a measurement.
{"formula": "Hf4Co7Si6", "space_group": "Im-3m", "property": "Bader charges", "method": {"name": "r²SCAN, with Bader's analysis of the density", "program": "our DFT code", "known_error": "In our tests on over 100 crystals, our DFT code's and VASP's mean charges of an element differed by 0.01 e in the median, and by about 0.3 e at most, in perchlorates, where our DFT code's match a calculation with all the electrons."}, "notes": ["Sites are numbered by element in the order of the structure's list, and are given only where an element's atoms differ by 0.05 e or more.", "A Bader charge is not an oxidation state: in a salt it's usually smaller, and in an alloy it also counts how the atoms share the space.", "Our own script averages the atoms' charges, and gives any maximum of the density on a bond between two like atoms of a non-metal or metalloid to those atoms.", "Electrons between the atoms, as in an electride, count as an atom's unless the density has a maximum there.", "The values leave out spin–orbit coupling."], "caution": "The crystal's structure or ground state is in some doubt; see the notes after the results.", "values": {"mean_charges_e": {"Hf": 1.72, "Co": -0.68, "Si": -0.35}, "charges_of_unlike_sites_e": {"Co1": -0.47, "Co2": -0.72}, "mean_basin_volumes_Å3": {"Hf": 12.3, "Co": 12.7, "Si": 14.2}}, "structure": {"cell": {"a": 7.643}, "sites": [["Hf", "8c", 0.25, 0.25, 0.25], ["Co", "2a", 0, 0, 0], ["Co", "12d", 0.25, 0, 0.5], ["Si", "12e", 0.3255, 0, 0]], "relaxed_in": "r²SCAN", "starting_structure": "a calculated one from the Open Quantum Materials Database"}, "ground_state": {"method": "r²SCAN", "program": "our DFT code", "energy_above_hull_meV_per_atom": 0, "magnetic_order": "ferromagnetic"}, "notes_on_the_results": {"notes": ["The remaining notes are on the crystal's structure and ground state.", "DFT often gives a metal weak moments that the real one lacks, so this one's may not be real."]}, "run_times": {"this_property": ["Our DFT code, r²SCAN single point with Bader charges (17 atoms, 8×8×8 k-mesh, spin-polarised): 34 s on 16 vCPUs (AMD EPYC)."]}}